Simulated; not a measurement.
{"title": "Selective deposition: MoCl₅ [molybdenum pentachloride] on a layer of the inhibitor aniline on dried amorphous SiO₂, with strained, exposed Si and 1.4 free OH per nm²", "layer": {"each_molecule_binds_by": "aniline → C₆H₆N* + H*", "molecules_in_the_full_cell": 2, "molecules_per_nm2": 1.4, "note": "The layer is taken as given here, whether or not it would form and last at a process's temperature."}, "notation": "A star marks what is bound to the surface, and an inhibitor's group is written as its formula in square brackets.", "series": [{"series": "Selective deposition: MoCl₅ [molybdenum pentachloride] on a layer of aniline on each surface", "what_changes": "the surface"}, {"series": "Selective deposition: each precursor on a layer of aniline on dried amorphous SiO₂, with strained, exposed Si and 1.4 free OH per nm²", "what_changes": "the precursor"}, {"series": "Selective deposition: MoCl₅ [molybdenum pentachloride] on a layer of each inhibitor on dried amorphous SiO₂, with strained, exposed Si and 1.4 free OH per nm²", "what_changes": "the inhibitor"}], "method": {"slab": "The slab was cut from a glass that the learned potential PET-MAD-S 1.6 quenched from the melt, and that r²SCAN+rVV10 relaxed to zero stress. Its lower part is held, and the cut bonds there are capped with H or OH. That potential chose which silanols to condense, and annealed the top, and r²SCAN+rVV10 then chose among several forms. Learned potentials proposed the layer's packing. For this record DFT relaxed all but the 34 held atoms of the slab's 123 (Si₂₉C₁₂H₂₂N₂O₅₈), in a periodic cell of 12.05 by 12.04 Å at 91° (1.45 nm²) that is 27.5 Å high. Those atoms and that height are the full layer's.", "dft": "Plane-wave PAW DFT, with a cutoff of 540 eV (around which the plane waves fade out), the Γ point alone, Gaussian smearing of 0.01 eV and a dipole correction. Each gas is one molecule in a box, at the same cutoff. Structures were converged on r²SCAN+rVV10's own forces, to 0.05 eV/Å, or at worst 0.1, unless a doubt says otherwise, by our optimiser, in which a learned potential only chooses the next point. Each energy is then a single point with a search for lower electronic states, magnetic ones included. The values in HSE06-D3(BJ), optB88-vdW and rev-vdW-DF2 are such single points on r²SCAN+rVV10's structures, and not those methods' own minima or saddles.", "search": "The structures were proposed by the potential PET-MAD (PET-MAD-S 1.6, learned from r²SCAN without spin), with D3(BJ) added. For binding, the whole precursor was dropped on the layer from up to 32 starts, and the lowest were briefly annealed with the layer. A reaction's own start counts as bound too, unless the potential's way in to it has a hump that would hinder it. A lower start behind such a hump is noted, or listed as a reaction if it binds by over 1.8 eV. Each search's energies count from the lowest, in DFT, of a few forms of the layer alone, among them any lower one that it had itself made. These reactions were searched, unless a note says otherwise: the sort that is fastest on the clean face and up to two others, at the roomiest places that the layer leaves, and the likeliest of a few sorts of attack on the inhibitor. For each, the precursor was lowered into the layer from up to 32 starts, held with its bonds half made, and annealed. The lowest structures were climbed to saddles, or scanned along those bonds. Where the top was low, the precursor was also drawn back out by stages, to look for a higher point on its way in. DFT then converged the best path's top and its products, but didn't follow the path between them. A saddle has a negative curvature in DFT along the reacting bonds, and may have soft unstable motions besides. Where none was reached, the top is a structure that springs held, without the springs' energy, which can lie above or below the true saddle. Where the way in has a top too, the values are for the one whose free energy at 500 K is estimated to be higher, and each rate takes whichever is higher by its own method and temperature. A second learned potential also annealed some of the best structures, and its structure is used where DFT found that clearly lower. A lower pose or path, or another reaction altogether, may exist.", "states": "All of these are r²SCAN+rVV10's, unless a key names another method. An atom's number is its place in the cell, and a bonded neighbour is any atom within about 1.3 times the sum of the covalent radii, which at a saddle can be a mere contact. Energies count from the surface before the step, with any arriving gas far away. Atoms' moments are Hirshfeld's. A slab's gap and edges are those of the whole thin slab at its k-points, surface states and underside included, so they aren't the material's own. The dipole is the whole cell's, and is positive where its positive end is on top. The room above a site is the mean distance to the inhibitors' nearest heavy atom from points 1.5, 3 and 4.5 Å above it, each counted up to 6 Å. Positions are those of the precursor and the atoms that hold it, with the vacuum along +z.", "rates": "Rates are by transition-state theory, from each named method's energies on r²SCAN+rVV10's structures, with a value for each temperature. The spread is the range of the methods' logarithms. rev-vdW-DF2 and optB88-vdW are close kin, so their agreement shows little. Gases are ideal, with their translation, rigid rotation, symmetry number and spin. Calculated vibrations are r²SCAN+rVV10's harmonic ones, of the whole molecule and of the surface's light atoms that it engages. A small imaginary one counts as real, and any under 50 cm⁻¹ is raised to that. Vibrations from the clean face are r²SCAN+rVV10's harmonic ones for the same sort of state without the inhibitor, so they leave out any entropy that crowding takes. Estimated vibrations come from a rule of ours, which turns a gas's rigid motions into soft vibrations and is fitted to calculated ones, so their prefactors are only typical ones. On 919 calculated states, most of them outside that fit, it misses the free energy's thermal part by 12% on average (about 13-fold in a rate at 280 °C), and by far more with bulky ligands, so it's shifted to match a like calculated state where there is one. Every site is taken to cover 0.2 nm², to match the calculated one, to ignore its neighbours and to trap each molecule that strikes it while it's empty. Desorption follows from that by detailed balance. “At once” marks a constant over kT/h, about 10¹³ s⁻¹, where this theory fails and no spread is given. A reaction's rate is how fast an unreacted site is converted for good, if that were its only reaction. A product can fall back until its by-product leaves, or until a further step uses it up, which is assumed to take a second. Only the time that a site spends unreacted is counted, so a rate can exceed that step's. A reaction with no barrier, whose product lies below the bound molecule, is taken straight from the gas, with no wait as that molecule, so its rate is an upper limit. The rate includes the wait for a molecule, so it can't exceed the collisions, and methods that all reach that limit may still differ on the barrier. Tunnelling, other conformers and a weakly bound molecule's free gliding are left out, so the spread isn't the whole error. These are single steps on an ideal face, and not rates of growth."}, "known_errors": ["This method's transition states missed our check against measurements: r²SCAN+rVV10 put 18 of 19, mostly of small molecules on silicon and metals, lower against the gas than experiments do, and was off by 0.38 eV on average (76% of their mean size, or 3.7 decades in a rate at 250 °C), and rev-vdW-DF2 by 0.30 eV (59%). A second check judged r²SCAN+rVV10's mean errors by pass marks that we fixed beforehand. Its measurements are mostly of small molecules, and its desorptions mostly of weakly bound ones, near 200 K. The 55 free-energy barriers to desorption from metals were 22% off, mostly too high, which passes, but is no better than guessing one value for all (rev-vdW-DF2 was 30% off, mostly too low, and misses). Without Au and Ag r²SCAN+rVV10's error is 32%, which would miss. The 31 on bare oxides and graphite were 18% off, which passes (rev-vdW-DF2 was 29% off, and misses). The 20 prefactors of desorption were 1.5 decades off, mostly too high, which only just passes, but is no better than guessing one value for all. The 16 free-energy barriers to a first reaction on metals were 26% off, mostly too low, which misses (rev-vdW-DF2 was 26% off, mostly too low, and misses). The 14 free-energy barriers to a layer's decomposition on metals were 51% off, mostly too high, which misses, and is no better than guessing one value for all (rev-vdW-DF2 was 50% off, and misses). The worst was four times too high, in a perfect layer that left its fragments no free site, and 3 more layers gave no value. The 10 chances that a precursor reacts at a collision were 4.2 decades off, too high in 8, which misses, and is no better than guessing one value for all (rev-vdW-DF2 was 4.0 decades off, too high in 8, and misses). About half of those references are our estimates from the dose that saturates a face, whereas the calculation is for its best site. The 12 chances that H₂ or CH₄ reacts at a collision with a metal were 1.6 decades off, too high in 12, which passes (rev-vdW-DF2 was 1.0 decades off, too high in 10, and passes). The 43 full layers' densities were 27% off, which misses. On metals the outcome was right for 42 of 43 molecules that react on heating, and 18 of 27 that leave whole, which misses. Another 5 of its slowest cases hadn't ended. No rate was checked for a precursor of Mo, Ru or Hf, on a native oxide, or for any precursor on a layer.", "The layer is one packing in a small periodic cell, on an ideal slab, and a missing molecule repeats in every cell. A real layer has a range of gaps, and boundaries and dirt, and can spread aside to make room. A co-reactant can also change it, as by hydrolysing a silane's remaining ligands. So these numbers don't say whether a real film grows. No barrier in a layer has been checked against a measurement.", "Forty cases on layers were searched again, from another seed and with twice the effort. In r²SCAN+rVV10, 76 bound states moved by 0.06 eV on average (5% of the binding), and three were lower by 0.2 to 0.9 eV. 126 reactions' tops moved by 0.15 eV (13% of their mean distance from the gas's level): 12 were lower by 0.2 to 1.3 eV, and 14 higher by 0.2 to 1.0. So the fastest rate at 250 °C moved over a hundredfold on 17 of 75 faces. Both searches share their potentials and their rules for sites, and can miss the same path.", "Outside the rates, energies are electronic ones, extrapolated to no smearing, with no zero-point, thermal or entropy terms and no spin–orbit coupling. They hold for this slab and coverage, and the slab's size wasn't varied for this case.", "These are calculated steps on ideal slabs, and no forecast of whether or where a film grows, even where the methods agree. A rule that we built on such steps called 22 of 50 published cases of selective deposition rightly (44%), where always saying “no selectivity” gets 25.", "The dried SiO₂ slab isn't in its lowest form. The values here count from the slab as it was prepared, unless they say otherwise."], "doubts": ["This is one patch of 1.5 nm² of one glass, whose sites differ from each other and from other patches'. It has strained small rings, and hollows about 5 Å deep. Its two silanols are a vicinal pair, with no hydrogen bond. One top Si is strongly flattened, and may be unusually reactive."], "on_the_full_layer": {"the_layer_alone": {"room_above_the_roomiest_site_Å": 4.6, "gap_eV": {"r²SCAN+rVV10": 4.04, "HSE06-D3(BJ)": 4.71}, "band_edges_from_the_vacuum_eV": {"r²SCAN+rVV10": {"highest_filled": -5.55, "lowest_empty": -1.51}, "HSE06-D3(BJ)": {"highest_filled": -5.99, "lowest_empty": -1.28}}, "dipole_e_Å": -0.2}, "binding": {"value": {"quantity": "adsorption energy of the whole precursor, which is negative where it binds", "eV": {"r²SCAN+rVV10": -1.15, "HSE06-D3(BJ)": -1.09, "optB88-vdW": -1.22, "rev-vdW-DF2": -0.96}, "agreement": "The slab's 4 methods with dispersion agree on the sign, and span 0.26 eV, or 23% of r²SCAN+rVV10's value."}, "held_by": "bonding of its Mo to the face's O and hydrogen bonding of its Cl to an inhibitor's H", "shortest_distances_Å": {"its Cl to an inhibitor's H": 2.34, "its Mo to the face's O": 2.29}, "height_of_its_Mo_above_the_undisturbed_layer's_highest_heavy_atom_Å": 0.5, "bader_charge_of_the_bound_molecule_e": -0.32}, "reactions": [{"sort": "scission of its Mo–Cl bond", "equation": "MoCl₅ → MoCl₄* + Cl*", "outcome": "DFT converged a saddle, which in the learned potential leads from the whole precursor to the products. On the way in between the inhibitors, the potential found no hump that lay above both its own top of the reaction and a level 1.1 eV under the gas.", "values": [{"quantity": "energy of the saddle, from the layer and the gas apart", "eV": {"r²SCAN+rVV10": 0.34, "HSE06-D3(BJ)": 0.43, "optB88-vdW": 0.16, "rev-vdW-DF2": 0.44}, "agreement": "The slab's 4 methods with dispersion agree on the sign, and span 0.28 eV, or 82% of r²SCAN+rVV10's value."}, {"quantity": "barrier, from the bound precursor to the saddle", "eV": {"r²SCAN+rVV10": 1.49, "HSE06-D3(BJ)": 1.52, "optB88-vdW": 1.38, "rev-vdW-DF2": 1.4}, "agreement": "The slab's 4 methods with dispersion span 0.14 eV, or 9% of r²SCAN+rVV10's value."}, {"quantity": "reaction energy with all the products on the surface, from the layer and the gas apart", "eV": {"r²SCAN+rVV10": -0.9, "HSE06-D3(BJ)": -1.03, "optB88-vdW": -0.99, "rev-vdW-DF2": -0.7}, "agreement": "The slab's 4 methods with dispersion agree on the sign, and span 0.33 eV, or 37% of r²SCAN+rVV10's value."}], "notes": ["HSE06-D3(BJ)'s values are less sure, since the program warned of the reaction's top (gap may close)."], "states": [{"state": "the reaction's top", "energy_eV": 0.34, "lengths_Å": {"Mo124–O80": 2.02, "Cl127–Si79": 2.25, "Mo124–Cl127": 2.57, "O80–Si79": 2.25}, "height_of_its_Mo_above_the_undisturbed_layer's_highest_heavy_atom_Å": -0.3, "bonded_neighbours_Å": {"Si79": "O70 1.60, O94 1.63, O68 1.66, O80 2.25, Cl127 2.25", "O80": "Si75 1.65, Si79 2.25, Mo124 2.02", "Mo124": "O80 2.02, Cl126 2.24, Cl128 2.27, Cl125 2.32, Cl129 2.39, Cl127 2.57", "Cl127": "Si79 2.25, Mo124 2.57"}, "bader_charges_e": {"Si79": 3.24, "O80": -1.47, "Mo124": 2.12, "Cl127": -0.69}, "moments_muB": {"cell": 1.0, "Mo124": 1.16}, "gap_eV": {"r²SCAN+rVV10": 0.14, "HSE06-D3(BJ)": 0.3}, "dipole_e_Å": -0.39}, {"state": "the products on the surface", "energy_eV": -0.9, "lengths_Å": {"Mo124–O80": 1.8, "Cl127–Si79": 2.03, "Mo124–Cl127": 3.96, "O80–Si79": 3.69}, "height_of_its_Mo_above_the_undisturbed_layer's_highest_heavy_atom_Å": -0.1, "bonded_neighbours_Å": {"Si79": "O94 1.61, O70 1.62, O68 1.63, Cl127 2.03", "O80": "Si75 1.65, Mo124 1.80", "Mo124": "O80 1.80, Cl126 2.24, Cl128 2.27, Cl125 2.31, Cl129 2.38", "Cl127": "Si79 2.03"}, "bader_charges_e": {"Si79": 3.28, "O80": -1.27, "Mo124": 2.21, "Cl127": -0.79}, "moments_muB": {"cell": 1.0, "Mo124": 0.91}, "gap_eV": {"r²SCAN+rVV10": 0.13, "HSE06-D3(BJ)": 0.5}, "dipole_e_Å": -0.4}], "positions_Å": {"the reaction's top": "O68 11.78 6.11 13.42; O70 9.84 5.84 15.12; Si75 13.19 8.39 14.41; Si79 11.42 5.63 14.97; O80 12.24 7.65 15.55; O94 11.94 4.10 14.79; Mo124 12.29 8.01 17.54; Cl125 14.56 7.55 17.43; Cl126 12.61 10.23 17.60; Cl127 11.84 5.51 17.18; Cl128 12.28 7.48 19.74; Cl129 9.92 8.31 17.47"}}, {"sort": "an attack at the inhibitor's own N–H", "equation": "[C₆H₅N]H* + MoCl₅ → [C₆H₅N]MoCl₄* + HCl", "outcome": "DFT converged a saddle, which in the learned potential leads from the whole precursor to the products. On the way in between the inhibitors, the potential found no hump that lay above both its own top of the reaction and a level 1.1 eV under the gas.", "values": [{"quantity": "energy of the saddle, from the layer and the gas apart", "eV": {"r²SCAN+rVV10": 0.65, "HSE06-D3(BJ)": 0.76, "optB88-vdW": 0.55, "rev-vdW-DF2": 0.78}, "agreement": "The slab's 4 methods with dispersion agree on the sign, and span 0.23 eV, or 35% of r²SCAN+rVV10's value."}, {"quantity": "barrier, from the bound precursor to the saddle", "eV": {"r²SCAN+rVV10": 1.8, "HSE06-D3(BJ)": 1.85, "optB88-vdW": 1.77, "rev-vdW-DF2": 1.74}, "agreement": "The slab's 4 methods with dispersion span 0.11 eV, or 6% of r²SCAN+rVV10's value."}, {"quantity": "reaction energy with all the products on the surface, from the layer and the gas apart", "eV": {"r²SCAN+rVV10": -0.39, "HSE06-D3(BJ)": -0.54, "optB88-vdW": -0.52, "rev-vdW-DF2": -0.28}, "agreement": "The slab's 4 methods with dispersion agree on the sign, and span 0.26 eV, or 67% of r²SCAN+rVV10's value."}, {"quantity": "reaction energy with its last product in the gas, from the layer and the gas apart", "eV": {"r²SCAN+rVV10": 0.02, "HSE06-D3(BJ)": -0.12, "optB88-vdW": -0.06, "rev-vdW-DF2": 0.1}, "agreement": "The slab's 4 methods with dispersion disagree on the sign, and span 0.22 eV."}], "notes": ["HSE06-D3(BJ)'s values are less sure, since the program warned of the reaction's top (gap may close)."], "states": [{"state": "the reaction's top", "energy_eV": 0.65, "lengths_Å": {"H117–Cl125": 1.51, "Mo124–N110": 2.1, "N110–H117": 1.41, "Mo124–Cl125": 3.34}, "height_of_its_Mo_above_the_undisturbed_layer's_highest_heavy_atom_Å": 0.1, "bonded_neighbours_Å": {"N110": "C111 1.45, Si72 1.82, Mo124 2.10", "H117": "Cl125 1.51", "Mo124": "N110 2.10, Cl128 2.24, Cl129 2.26, Cl127 2.30, Cl126 2.40", "Cl125": "H117 1.51"}, "bader_charges_e": {"N110": -1.56, "H117": 0.42, "Mo124": 2.01, "Cl125": -0.55}, "moments_muB": {"cell": 1.0, "Mo124": 1.2}, "gap_eV": {"r²SCAN+rVV10": 0.06, "HSE06-D3(BJ)": 0.13}, "dipole_e_Å": -0.52}, {"state": "the products on the surface", "energy_eV": -0.39, "lengths_Å": {"H117–Cl125": 1.32, "Mo124–N110": 1.9, "N110–H117": 4.17, "Mo124–Cl125": 4.88}, "height_of_its_Mo_above_the_undisturbed_layer's_highest_heavy_atom_Å": 0.0, "bonded_neighbours_Å": {"N110": "C111 1.42, Si72 1.77, Mo124 1.90", "H117": "Cl125 1.32", "Mo124": "N110 1.90, Cl129 2.25, Cl128 2.28, Cl126 2.36, Cl127 2.37, C111 2.66", "Cl125": "H117 1.32"}, "bader_charges_e": {"N110": -1.51, "H117": 0.37, "Mo124": 2.08, "Cl125": -0.39}, "moments_muB": {"cell": 1.0, "Mo124": 0.85}, "gap_eV": {"r²SCAN+rVV10": 0.31, "HSE06-D3(BJ)": 1.03}, "dipole_e_Å": -0.58}, {"state": "the surface without what leaves", "energy_eV": 0.02, "lengths_Å": {"Mo124–N110": 1.91}, "height_of_its_Mo_above_the_undisturbed_layer's_highest_heavy_atom_Å": 0.0, "bonded_neighbours_Å": {"N110": "C111 1.42, Si72 1.76, Mo124 1.91", "Mo124": "N110 1.91, Cl129 2.25, Cl128 2.28, Cl127 2.31, Cl126 2.40, C111 2.61"}, "bader_charges_e": {"N110": -1.53, "Mo124": 2.08}, "moments_muB": {"cell": 1.0, "Mo124": 0.83}, "gap_eV": {"r²SCAN+rVV10": 0.67, "HSE06-D3(BJ)": 1.4}, "dipole_e_Å": -0.72}]}], "rates": {"celsius": [250, 400, 550], "gas_pressure_Pa": 10, "log10_collisions_with_a_site_per_second": [4.1, 4.1, 4.0], "the_whole_molecule": {"vibrations": "estimated", "entropy_of_adsorption_J_per_mol_K_at_400_C_and_1_bar": -191, "desorption": {"log10_prefactor_per_second_at_400_C": 17.8, "arrhenius_activation_energy_eV_at_400_C": {"r²SCAN+rVV10": 1.07, "rev-vdW-DF2": 0.89, "optB88-vdW": 1.14, "HSE06-D3(BJ)": 1.01}, "log10_rate_constant_per_second": {"r²SCAN+rVV10": [7.5, 9.8, 11.3], "rev-vdW-DF2": [9.3, 11.2, 12.4], "optB88-vdW": [6.8, 9.3, 10.8], "HSE06-D3(BJ)": [8.1, 10.3, 11.6], "spread": [2.5, 1.9, 1.6]}}, "log10_share_of_sites_taken_if_it_did_not_react": {"r²SCAN+rVV10": [-3.3, -5.7, -7.2], "rev-vdW-DF2": [-5.1, -7.1, -8.3], "optB88-vdW": [-2.6, -5.2, -6.8], "HSE06-D3(BJ)": [-3.9, -6.2, -7.6], "spread": [2.5, 1.9, 1.5]}}, "reactions": [{"equation": "MoCl₅ → MoCl₄* + Cl*", "note": "By r²SCAN+rVV10 at 250 °C its product mostly falls back, so its rate rests on the assumed further step, and would be higher if that is quicker.", "vibrations": "calculated and from the clean face and estimated", "over_its_transition_state_from_the_bound_molecule": {"log10_prefactor_per_second_at_400_C": 13.2, "arrhenius_activation_energy_eV_at_400_C": {"r²SCAN+rVV10": 1.55, "rev-vdW-DF2": 1.46, "optB88-vdW": 1.44, "HSE06-D3(BJ)": 1.58}, "log10_rate_constant_per_second": {"r²SCAN+rVV10": [-1.7, 1.6, 3.7], "rev-vdW-DF2": [-0.8, 2.3, 4.3], "optB88-vdW": [-0.7, 2.4, 4.4], "HSE06-D3(BJ)": [-2.0, 1.4, 3.6], "spread": [1.3, 1.0, 0.8]}}, "log10_reverse_rate_constant_per_second": {"r²SCAN+rVV10": [0.8, 3.5, 5.1], "rev-vdW-DF2": [1.9, 4.3, 5.8], "optB88-vdW": [1.8, 4.2, 5.7], "HSE06-D3(BJ)": [-1.3, 1.8, 3.8], "spread": [3.2, 2.5, 2.0]}, "log10_rate_of_first_reaching_its_product_per_site_per_second": {"r²SCAN+rVV10": [-5.0, -4.1, -3.5], "rev-vdW-DF2": [-5.9, -4.8, -4.1], "optB88-vdW": [-3.3, -2.7, -2.4], "HSE06-D3(BJ)": [-5.9, -4.8, -4.0], "spread": [2.6, 2.1, 1.7]}, "log10_rate_per_site_per_second_if_it_were_the_only_reaction": {"r²SCAN+rVV10": [-5.9, -7.6, -8.6], "rev-vdW-DF2": [-7.9, -9.1, -9.9], "optB88-vdW": [-5.1, -6.9, -8.1], "HSE06-D3(BJ)": [-5.9, -6.6, -7.8], "spread": [2.8, 2.5, 2.1]}}, {"equation": "[C₆H₅N]H* + MoCl₅ → [C₆H₅N]MoCl₄* + HCl, where the inhibitor's group is in square brackets", "vibrations": "calculated and estimated", "over_its_transition_state_from_the_bound_molecule": {"log10_prefactor_per_second_at_400_C": 13.6, "arrhenius_activation_energy_eV_at_400_C": {"r²SCAN+rVV10": 1.7, "rev-vdW-DF2": 1.65, "optB88-vdW": 1.67, "HSE06-D3(BJ)": 1.76}, "log10_rate_constant_per_second": {"r²SCAN+rVV10": [-2.8, 0.9, 3.2], "rev-vdW-DF2": [-2.2, 1.3, 3.6], "optB88-vdW": [-2.4, 1.1, 3.4], "HSE06-D3(BJ)": [-3.3, 0.5, 2.9], "spread": [1.1, 0.8, 0.7]}}, "log10_reverse_rate_constant_per_second": {"r²SCAN+rVV10": [2.7, 5.1, 6.5], "rev-vdW-DF2": [2.5, 4.9, 6.4], "optB88-vdW": [2.5, 4.9, 6.4], "HSE06-D3(BJ)": [0.2, 3.1, 5.0], "spread": [2.5, 2.0, 1.5]}, "desorption_of_its_by_product": {"log10_prefactor_per_second_at_400_C": 15.1, "arrhenius_activation_energy_eV_at_400_C": {"r²SCAN+rVV10": 0.42, "rev-vdW-DF2": 0.4, "optB88-vdW": 0.47, "HSE06-D3(BJ)": 0.43}, "log10_rate_constant_per_second": {"r²SCAN+rVV10": [11.0, 12.0, 12.5], "rev-vdW-DF2": [11.3, 12.1, 12.7], "optB88-vdW": [10.5, 11.6, 12.2], "HSE06-D3(BJ)": [10.9, 11.9, 12.4], "spread": [0.8, 0.5, 0.5]}}, "log10_chance_that_a_colliding_molecule_reacts_before_it_leaves": {"r²SCAN+rVV10": [-10.2, -8.9, -8.1], "rev-vdW-DF2": [-11.5, -9.9, -8.8], "optB88-vdW": [-9.2, -8.1, -7.4], "HSE06-D3(BJ)": [-11.3, -9.8, -8.7], "spread": [2.3, 1.8, 1.4]}, "log10_rate_per_site_per_second_if_it_were_the_only_reaction": {"r²SCAN+rVV10": [-6.1, -4.9, -4.0], "rev-vdW-DF2": [-7.3, -5.8, -4.8], "optB88-vdW": [-5.1, -4.1, -3.4], "HSE06-D3(BJ)": [-7.2, -5.7, -4.7], "spread": [2.2, 1.7, 1.4]}}]}}, "on_the_layer_with_one_molecule_missing": {"the_layer_alone": {"room_above_the_roomiest_site_Å": 6.0, "gap_eV": {"r²SCAN+rVV10": 3.67, "HSE06-D3(BJ)": 4.34}, "band_edges_from_the_vacuum_eV": {"r²SCAN+rVV10": {"highest_filled": -5.59, "lowest_empty": -1.91}, "HSE06-D3(BJ)": {"highest_filled": -6.03, "lowest_empty": -1.69}}, "dipole_e_Å": -0.37}, "binding": {"value": {"quantity": "adsorption energy of the whole precursor, which is negative where it binds", "eV": {"HSE06-D3(BJ)": -1.2, "optB88-vdW": -1.01, "rev-vdW-DF2": -0.73}}, "held_by": "bonding of its Cl to the face's Si and hydrogen bonding of its Cl to the face's H", "shortest_distances_Å": {"its Cl to the face's H": 2.3, "its Cl to the face's Si": 2.24}, "height_of_its_Mo_above_the_undisturbed_layer's_highest_heavy_atom_Å": 0.5, "bader_charge_of_the_bound_molecule_e": -0.61}, "reactions": [{"sort": "scission of its Mo–Cl bond", "equation": "MoCl₅ → MoCl₄* + Cl*", "outcome": "No barrier to the change of bonds was calculated, since in the learned potential this path's top lay over 0.4 eV under the gas, and the precursor didn't stay whole at its start.", "values": [{"quantity": "reaction energy with all the products on the surface, from the layer and the gas apart", "eV": {"r²SCAN+rVV10": -2.06, "HSE06-D3(BJ)": -2.16, "optB88-vdW": -2.0, "rev-vdW-DF2": -1.75}, "agreement": "The slab's 4 methods with dispersion agree on the sign, and span 0.41 eV, or 20% of r²SCAN+rVV10's value."}], "notes": ["HSE06-D3(BJ)'s values are less sure, since the program warned of the products on the surface (dispersion reference change)."], "states": [{"state": "the products on the surface", "energy_eV": -2.06, "lengths_Å": {"Mo110–O78": 1.88, "Cl113–Si71": 2.02, "Mo110–Cl113": 3.8, "O78–Si71": 3.13}, "height_of_its_Mo_above_the_undisturbed_layer's_highest_heavy_atom_Å": 0.8, "bonded_neighbours_Å": {"Si71": "O65 1.64, O66 1.65, O90 1.65, Cl113 2.02", "O78": "Si74 1.66, Mo110 1.88", "Mo110": "O78 1.88, O93 2.41, Cl114 2.24, Cl112 2.26, Cl115 2.34, Cl111 2.35", "Cl113": "Si71 2.02"}, "bader_charges_e": {"Si71": 3.29, "O78": -1.28, "Mo110": 2.24, "Cl113": -0.78}, "moments_muB": {"cell": 1.0, "Mo110": 0.8}, "gap_eV": {"r²SCAN+rVV10": 0.39, "HSE06-D3(BJ)": 1.07}, "dipole_e_Å": -0.77}], "positions_Å": {"the products on the surface": "O65 10.04 1.23 13.50; O66 10.61 -1.32 13.83; Si71 9.67 -0.09 14.39; Si74 6.68 2.47 14.79; O78 8.05 2.24 15.70; O90 8.07 -0.48 14.53; O93 5.95 3.25 16.00; Mo110 7.67 2.53 17.52; Cl111 8.89 4.53 17.43; Cl112 6.19 3.45 18.96; Cl113 10.38 0.19 16.26; Cl114 9.19 1.74 18.97; Cl115 6.54 0.48 17.60"}}, {"sort": "an attack at the inhibitor's own N–H", "equation": "[C₆H₅N]H* + MoCl₅ → [C₆H₅N]MoCl₄* + HCl", "outcome": "DFT converged a saddle, which in the learned potential leads from the whole precursor to the products. On the way in between the inhibitors, the potential found no hump that lay above both its own top of the reaction and a level 1.1 eV under the gas.", "values": [{"quantity": "energy of the saddle, from the layer and the gas apart", "eV": {"r²SCAN+rVV10": 0.92, "HSE06-D3(BJ)": 0.96, "optB88-vdW": 0.83, "rev-vdW-DF2": 1.01}, "agreement": "The slab's 4 methods with dispersion agree on the sign, and span 0.18 eV, or 20% of r²SCAN+rVV10's value."}, {"quantity": "barrier, from the bound precursor to the saddle", "eV": {"r²SCAN+rVV10": 1.94, "HSE06-D3(BJ)": 2.16, "optB88-vdW": 1.84, "rev-vdW-DF2": 1.74}, "agreement": "The slab's 4 methods with dispersion span 0.42 eV, or 22% of r²SCAN+rVV10's value."}, {"quantity": "reaction energy with all the products on the surface, from the layer and the gas apart", "eV": {"r²SCAN+rVV10": -0.35, "HSE06-D3(BJ)": -0.46, "optB88-vdW": -0.38, "rev-vdW-DF2": -0.19}, "agreement": "The slab's 4 methods with dispersion agree on the sign, and span 0.27 eV, or 77% of r²SCAN+rVV10's value."}, {"quantity": "reaction energy with its last product in the gas, from the layer and the gas apart", "eV": {"r²SCAN+rVV10": -0.08, "HSE06-D3(BJ)": -0.2, "optB88-vdW": -0.1, "rev-vdW-DF2": 0.03}, "agreement": "The slab's 4 methods with dispersion lie on both sides of zero, and span 0.23 eV, about a value near zero."}], "states": [{"state": "the reaction's top", "energy_eV": 0.92, "lengths_Å": {"H103–Cl111": 1.47, "Mo110–N96": 2.11, "N96–H103": 1.42, "Mo110–Cl111": 2.91}, "height_of_its_Mo_above_the_undisturbed_layer's_highest_heavy_atom_Å": 1.2, "bonded_neighbours_Å": {"N96": "C97 1.44, Si72 1.80, Mo110 2.11", "H103": "Cl111 1.47", "Mo110": "N96 2.11, Cl114 2.24, Cl115 2.27, Cl113 2.30, Cl112 2.34, Cl111 2.91", "Cl111": "H103 1.47, Mo110 2.91"}, "bader_charges_e": {"N96": -1.57, "H103": 0.41, "Mo110": 2.07, "Cl111": -0.5}, "moments_muB": {"cell": 1.0, "Mo110": 0.93}, "gap_eV": {"r²SCAN+rVV10": 0.57, "HSE06-D3(BJ)": 1.19}, "dipole_e_Å": -0.64}, {"state": "the products on the surface", "energy_eV": -0.35, "lengths_Å": {"H103–Cl111": 1.3, "Mo110–N96": 1.93, "N96–H103": 4.31, "Mo110–Cl111": 5.42}, "height_of_its_Mo_above_the_undisturbed_layer's_highest_heavy_atom_Å": 0.8, "bonded_neighbours_Å": {"N96": "C97 1.41, Si72 1.75, Mo110 1.93", "H103": "Cl111 1.30", "Mo110": "N96 1.93, Cl114 2.23, Cl115 2.30, Cl112 2.35, Cl113 2.42, O70 2.55", "Cl111": "H103 1.30"}, "bader_charges_e": {"N96": -1.54, "H103": 0.33, "Mo110": 2.09, "Cl111": -0.36}, "moments_muB": {"cell": 1.0, "Mo110": 0.92}, "gap_eV": {"r²SCAN+rVV10": 1.21, "HSE06-D3(BJ)": 2.18}, "dipole_e_Å": -0.63}, {"state": "the surface without what leaves", "energy_eV": -0.08, "lengths_Å": {"Mo110–N96": 1.93}, "height_of_its_Mo_above_the_undisturbed_layer's_highest_heavy_atom_Å": 0.8, "bonded_neighbours_Å": {"N96": "C97 1.41, Si72 1.75, Mo110 1.93", "Mo110": "N96 1.93, Cl114 2.23, Cl115 2.28, Cl113 2.38, Cl112 2.40"}, "bader_charges_e": {"N96": -1.55, "Mo110": 2.08}, "moments_muB": {"cell": 1.0, "Mo110": 0.92}, "gap_eV": {"r²SCAN+rVV10": 1.21, "HSE06-D3(BJ)": 2.17}, "dipole_e_Å": -0.7}]}], "rates": {"celsius": [250, 400, 550], "gas_pressure_Pa": 10, "log10_collisions_with_a_site_per_second": [4.1, 4.1, 4.0], "the_whole_molecule": {"vibrations": "estimated", "entropy_of_adsorption_J_per_mol_K_at_400_C_and_1_bar": -180, "desorption": {"log10_prefactor_per_second_at_400_C": 17.3, "arrhenius_activation_energy_eV_at_400_C": {"r²SCAN+rVV10": 0.87, "rev-vdW-DF2": 0.58, "optB88-vdW": 0.86, "HSE06-D3(BJ)": 1.05}, "log10_rate_constant_per_second": {"rev-vdW-DF2": [11.7, 12.9, "at once"], "optB88-vdW": [9.0, 12.0], "HSE06-D3(BJ)": [7.1, 9.4]}}, "log10_share_of_sites_taken_if_it_did_not_react": {"r²SCAN+rVV10": [-4.7, -6.7, -7.9], "rev-vdW-DF2": [-7.5, -9.7], "optB88-vdW": [-4.8, -6.8, -8.0], "HSE06-D3(BJ)": [-3.0, -5.3, -6.8]}}, "reactions": [{"equation": "MoCl₅ → MoCl₄* + Cl*", "note": "No barrier was found on the path to its product. By r²SCAN+rVV10 at 400 °C its product mostly falls back, so its rate rests on the assumed further step, and would be higher if that is quicker.", "vibrations": "from the clean face and estimated", "log10_rate_of_first_reaching_its_product_per_site_per_second": {"r²SCAN+rVV10": [4.1, 4.1, 4.0], "rev-vdW-DF2": [4.1, 4.1, 4.0], "optB88-vdW": [4.1, 4.1, 4.0], "HSE06-D3(BJ)": [4.1, 4.1, 4.0], "spread": [0.0, 0.0, 0.0]}, "log10_rate_per_site_per_second_if_it_were_the_only_reaction": {"r²SCAN+rVV10": [4.1, 1.1, -1.5], "rev-vdW-DF2": [2.3, -1.2, -3.4], "optB88-vdW": [4.0, 0.7, -1.9], "HSE06-D3(BJ)": [4.1, 1.8, -0.9], "spread": [1.8, 3.0, 2.5]}}, {"equation": "[C₆H₅N]H* + MoCl₅ → [C₆H₅N]MoCl₄* + HCl, where the inhibitor's group is in square brackets", "vibrations": "estimated", "over_its_transition_state_from_the_bound_molecule": {"log10_prefactor_per_second_at_400_C": 13.2, "log10_rate_constant_per_second": {"r²SCAN+rVV10": [-5.5, -1.3, 1.3], "rev-vdW-DF2": [-3.6, 0.1, 2.5], "optB88-vdW": [-4.5, -0.6, 1.9], "HSE06-D3(BJ)": [-7.6, -3.0, 0.0], "spread": [4.0, 3.1, 2.5]}}, "log10_rate_per_site_per_second_if_it_were_the_only_reaction": {"r²SCAN+rVV10": [-10.2, -8.0, -6.6], "rev-vdW-DF2": [-11.1, -8.7, -7.2], "optB88-vdW": [-9.3, -7.3, -6.0], "HSE06-D3(BJ)": [-10.6, -8.3, -6.8], "spread": [1.8, 1.4, 1.2]}}]}}, "run_times": ["annealing of the layer with the learned potential PET-MAD and D3(BJ), 2 runs (109 to 123 atoms): 240 to 829 s each on 16 vCPUs (AMD EPYC, Intel Xeon).", "search for the precursor's poses on the layer with the learned potential PET-MAD and D3(BJ), 2 runs (115 to 129 atoms): 414 to 1,091 s each on 16 vCPUs (AMD EPYC, Intel Xeon).", "search for the precursor's reaction in the layer with the learned potential PET-MAD and D3(BJ), 4 runs (115 to 129 atoms): 1,719 to 2,792 s each on 16 vCPUs (AMD EPYC).", "r²SCAN+rVV10 relaxation of a molecule in the DFT code, with the learned potential PET-MAD choosing the steps, 2 runs (2 to 6 atoms): 15 to 104 s each on 8 vCPUs (AMD EPYC).", "r²SCAN+rVV10 single point of a molecule in the DFT code, with a search for lower electronic states, 2 runs (2 to 6 atoms): 16 to 59 s each on 8 vCPUs (AMD EPYC).", "r²SCAN+rVV10 relaxation, with the learned potential PET-MAD choosing the steps, 18 runs (109 to 129 atoms): 19 to 703 s each on 16 vCPUs (AMD EPYC, Intel Xeon).", "anneals by molecular dynamics, and relaxations with a learned potential, and not DFT, 6 runs (115 to 129 atoms): 123 to 198 s each on one shared H100.", "r²SCAN+rVV10 single point, with a search for lower electronic states, 13 runs (109 to 129 atoms): 88 to 724 s each on 16 vCPUs (AMD EPYC, Intel Xeon).", "r²SCAN+rVV10 search for a saddle in the DFT code, with the learned potential PET-MAD choosing the steps, 3 runs (115 to 129 atoms): 146 to 867 s each on 16 vCPUs (AMD EPYC, Intel Xeon).", "rev-vdW-DF2 single point, with a search for lower electronic states, 2 runs (109 to 123 atoms): 109 to 117 s each on 16 vCPUs (Intel Xeon).", "optB88-vdW single point, with a search for lower electronic states, 2 runs (109 to 123 atoms): 45 to 114 s each on 16 vCPUs (AMD EPYC, Intel Xeon).", "HSE06-D3(BJ) single point, with a search for lower electronic states, 2 runs (109 to 123 atoms): 195 to 265 s each on 16 vCPUs (AMD EPYC, Intel Xeon).", "rev-vdW-DF2 single point of a molecule in the DFT code, with a search for lower electronic states, 2 runs (2 to 6 atoms): 15 to 35 s each on 8 vCPUs (AMD EPYC).", "optB88-vdW single point of a molecule in the DFT code, with a search for lower electronic states, 2 runs (2 to 6 atoms): 11 to 36 s each on 8 vCPUs (AMD EPYC).", "HSE06-D3(BJ) single point of a molecule in the DFT code, with a search for lower electronic states (6 atoms): 16 s on one H200.", "HSE06-D3(BJ) single point of a molecule in the DFT code, with a search for lower electronic states (2 atoms): 14 s on 8 vCPUs (AMD EPYC).", "rev-vdW-DF2 single points on 6 structures in the DFT code, with a search for lower electronic states (129 atoms): 1,358 s on 16 vCPUs (Intel Xeon).", "optB88-vdW single points on 6 structures in the DFT code, with a search for lower electronic states (129 atoms): 599 s on 16 vCPUs (AMD EPYC).", "HSE06-D3(BJ) single points on 6 structures in the DFT code, with a search for lower electronic states (129 atoms): 5,890 s on 16 vCPUs (Intel Xeon).", "r²SCAN+rVV10 force constants by finite differences in the DFT code, 4 runs (123 to 129 atoms): 699 to 3,138 s each on 16 vCPUs (AMD EPYC, Intel Xeon).", "r²SCAN+rVV10 force constants by finite differences in the DFT code (6 atoms): 446 s on 8 vCPUs (AMD EPYC).", "rev-vdW-DF2 single points on 5 structures in the DFT code, with a search for lower electronic states (115 atoms): 886 s on 16 vCPUs (Intel Xeon).", "optB88-vdW single points on 5 structures in the DFT code, with a search for lower electronic states (115 atoms): 409 s on 16 vCPUs (AMD EPYC).", "HSE06-D3(BJ) single points on 5 structures in the DFT code, with a search for lower electronic states (115 atoms): 3,811 s on 16 vCPUs (Intel Xeon)."]}